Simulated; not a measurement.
{"formula": "(HBr)2(Se2Br2)", "space_group": "P1", "property": "orbital make-up of the electronic states", "method": {"name": "r²SCAN+rVV10, with Löwdin's projections of the states", "program": "our DFT code", "known_error": "In our tests on 61 crystals, our DFT code and VASP agreed within 0.05 eV on a centre and 1 point on a share nine times in ten, but another choice of orbitals often changes a share by 10 to 60% of itself, and typically moves a centre by 0.1 eV, or by 0.3 for an early metal's d and 0.7 for a metal's p."}, "notes": ["Our DFT code projects the states on free atoms' orbitals, made orthogonal by Löwdin's method, and our own script averages over energy, so counts and shares are approximate.", "A shell's centre is the mean energy of the middle 80% of its filled states, over all its element's atoms, and its marks are the means around their 10% and 90% points. Its count includes its share of the bonds, so a formally empty shell has one too.", "Energies are from the valence-band top, and states are counted down to −12 eV, or −17 for Se 4p and Br 4p. A shell may have gaps between its marks, so its centre is a mean and needn't be a level. Weight in a distant band can pull a mark far out, and the centre too.", "The shares of the highest filled and the lowest empty state are means over any states that are degenerate with them. Those within 0.3 eV can differ, since a flatter band nearby can outweigh that state.", "The rest of the states lies in shells that aren't named, such as most elements' outer s, or in no orbital, as between the atoms.", "These states are calculated without spin–orbit coupling, which would split Br 4p and Se 4p."], "caution": "The crystal's structure or ground state is in some doubt; see the notes after the results.", "structure": {"cell": {"a": 3.943, "b": 6.884, "c": 8.857, "alpha": 89.83, "beta": 104.92, "gamma": 103.53}, "sites": [["H", "1a", 0, 0, 0], ["H", "1a", 0.45, 0.2505, 0.9012], ["Se", "1a", 0.3667, 0.7579, 0.3001], ["Se", "1a", 0.8952, 0.5024, 0.3245], ["Br", "1a", 0.0318, 0.9544, 0.8457], ["Br", "1a", 0.7261, 0.4372, 0.9473], ["Br", "1a", 0.9487, 0.4793, 0.5946], ["Br", "1a", 1.1277, 0.0635, 0.2797]], "relaxed_in": "r²SCAN+rVV10", "starting_structure": "a calculated one from the Alexandria database"}, "values": {"filled_shells": {"H 1s": {"electrons_per_atom": 0.6, "centre_eV": -5.42, "lower_mark_eV": -5.6, "upper_mark_eV": -5.0}, "Se 4p": {"electrons_per_atom": 3.9, "centre_eV": -3.0, "lower_mark_eV": null, "upper_mark_eV": -0.4}, "Br 4p": {"electrons_per_atom": 5.2, "centre_eV": -2.23, "lower_mark_eV": -5.3, "upper_mark_eV": -0.8}}, "shares_within_0.3_eV_of_the_valence_band_top_percent": {"Br 4p": 51, "Se 4p": 46, "the rest": 3}, "shares_within_0.3_eV_of_the_conduction_band_bottom_percent": {"Se 4p": 56, "Br 4p": 36, "the rest": 8}, "shares_of_the_highest_filled_state_percent": {"Se 4p": 50, "Br 4p": 47, "the rest": 3}, "shares_of_the_lowest_empty_state_percent": {"Se 4p": 54, "Br 4p": 38, "the rest": 8}}, "ground_state": {"method": "r²SCAN+rVV10", "program": "our DFT code", "energy_above_hull_meV_per_atom": 28, "magnetic_order": "none"}, "notes_on_the_results": {"notes": ["Part of Se 4p lies far down, among the s bands, which pull its lower mark down to −7.5 eV, so that isn't given as a value.", "The remaining notes are on the crystal's structure and ground state.", "The crystal's relaxation moved far from the starting structure.", "In our tests on crystals of molecules, so narrow a gap in r²SCAN+rVV10 was typically 25 to 40% narrower than HSE06's, which may itself be too narrow."]}, "run_times": {"this_property": ["Our DFT code, r²SCAN+rVV10 single point with density of states (8 atoms, 84 k-points, 945-point k-mesh for the density of states): 47 s on 16 vCPUs (Intel Xeon)."]}}